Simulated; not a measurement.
{"formula": "C8H12ClNO6", "space_group": "P-1", "property": "Bader charges", "method": {"name": "r²SCAN+rVV10, with Bader's analysis of the density", "program": "our DFT code", "known_error": "In our tests on over 100 crystals, our DFT code's and VASP's mean charges of an element differed by 0.01 e in the median, and by about 0.3 e at most, in perchlorates, where our DFT code's match a calculation with all the electrons."}, "notes": ["Sites are numbered by element in the order of the structure's list, and are given only where an element's atoms differ by 0.05 e or more.", "A Bader charge is not an oxidation state: in a salt it's usually smaller, and in an alloy it also counts how the atoms share the space.", "Our own script averages the atoms' charges, and gives any maximum of the density on a bond between two like atoms of a non-metal or metalloid to those atoms.", "The remaining notes are on the crystal's structure and ground state.", "In a crystal of molecules, the gap in r²SCAN+rVV10 was typically 35 to 45% narrower than by G₀W₀ in our tests."], "structure": {"cell": {"a": 7.364, "b": 8.09, "c": 8.897, "alpha": 107.63, "beta": 94.64, "gamma": 103.4}, "sites": [["C", "2i", 0.0279, 0.199, 0.1879], ["C", "2i", 0.0544, 0.2311, 0.0461], ["C", "2i", 0.1697, 0.158, 0.2726], ["C", "2i", 0.2214, 0.2202, 0.9848], ["C", "2i", 0.2471, 0.2532, 0.8292], ["C", "2i", 0.2369, 0.4424, 0.8418], ["C", "2i", 0.3346, 0.143, 0.2111], ["C", "2i", 0.36, 0.1742, 0.0675], ["H", "2i", 0.0606, 0.7441, 0.0203], ["H", "2i", 0.1355, 0.1565, 0.7329], ["H", "2i", 0.0976, 0.459, 0.863], ["H", "2i", 0.1454, 0.8411, 0.6673], ["H", "2i", 0.1927, 0.3757, 0.5929], ["H", "2i", 0.2088, 0.0602, 0.4434], ["H", "2i", 0.2242, 0.594, 0.6926], ["H", "2i", 0.3426, 0.5444, 0.9382], ["H", "2i", 0.3825, 0.2336, 0.797], ["H", "2i", 0.4082, 0.5022, 0.6778], ["H", "2i", 0.4411, 0.1047, 0.2745], ["H", "2i", 0.4871, 0.1575, 0.0178], ["O", "2i", 0.1153, 0.5945, 0.4062], ["O", "2i", 0.1396, 0.7968, 0.7577], ["O", "2i", 0.1319, 0.1328, 0.4137], ["O", "2i", 0.2946, 0.8992, 0.5095], ["O", "2i", 0.2704, 0.7343, 0.2346], ["O", "2i", 0.4478, 0.6676, 0.4329], ["N", "2i", 0.2689, 0.4818, 0.691], ["Cl", "2i", 0.2814, 0.7218, 0.3929]], "relaxed_in": "r²SCAN+rVV10", "starting_structure": "a measured one from the Crystallography Open Database"}, "values": {"mean_charges_e": {"C": 0.16, "H": 0.26, "O": -1.11, "N": -1.12, "Cl": 3.32}, "charges_of_unlike_sites_e": {"C1": 0.53, "C2": -0.01, "C3": 0.51, "C4": -0.01, "C5": 0.02, "C6": 0.29, "C7": -0.02, "C8": -0.04, "H1": 0.07, "H2": 0.03, "H3": 0.07, "H4": 0.63, "H5": 0.49, "H6": 0.64, "H7": 0.51, "H8": 0.06, "H9": 0.05, "H10": 0.49, "H11": 0.08, "H12": 0.05, "O1": -1.06, "O2": -1.2, "O3": -1.22, "O4": -1.03, "O5": -1.06, "O6": -1.07}, "mean_basin_volumes_Å3": {"C": 9.4, "H": 4.6, "O": 15.8, "N": 11.9, "Cl": 5.5}}, "ground_state": {"method": "r²SCAN+rVV10", "program": "our DFT code", "energy_above_hull_meV_per_atom": 452, "magnetic_order": "none"}, "notes_on_the_results": {"notes": ["The remaining notes are on the crystal's structure and ground state.", "Its volume ends 5% smaller than in the measured structure from which it began. The calculation leaves out thermal and zero-point expansion."]}, "run_times": {"this_property": ["Our DFT code, r²SCAN+rVV10 single point with Bader charges (56 atoms, 96 k-points): 34 s on 16 vCPUs (Intel Xeon)."]}}